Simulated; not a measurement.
{"formula": "HfBi", "space_group": "P2_13", "property": "plasma frequency and Fermi velocity", "method": {"name": "r²SCAN", "program": "The DFT code and BoltzTraP2 26.3.1", "known_error": "In our tests on 28 metals, its plasma frequencies missed the measured ones by 13% in the median and were mostly too high, most of all in the magnets Fe and FeSn, at 1.7 and 2.6 times the measured."}, "notes": ["BoltzTraP2 interpolated the bands from 425 irreducible k-points. The sums over the Fermi surface are at 300 K, without spin–orbit coupling. The plasma frequency is Drude's, unscreened. All electrons are taken to have one mean free path λ, which isn't calculated. Correlations that make electrons heavier are left out."], "structure": {"cell": {"a": 5.758}, "sites": [["Hf", "4a", 0.1067, 0.1067, 0.1067], ["Bi", "4a", 0.4061, 0.4061, 0.4061]], "relaxed_in": "r²SCAN", "starting_structure": "a guess, made by putting other elements into another crystal's structure, and relaxing or resizing it with learned potentials"}, "values": {"plasma_frequency_eV": 3.98, "rms_fermi_velocity_1e5_m_per_s": 5.91, "resistivity_times_mean_free_path_1e-16_ohm_m2": 19.0}, "ground_state": {"method": "r²SCAN", "program": "dft", "energy_above_hull_meV_per_atom": 23, "magnetic_order": "none"}, "notes_on_the_results": {"notes": ["On their own k-mesh, these sums have 0.41 states per eV and atom at the Fermi level.", "The remaining notes are on the crystal's structure and ground state.", "The crystal lies 23 meV per atom above another structure of this formula, one from the Materials Project in space group Cmcm."]}, "run_times": {"this_property": ["r²SCAN single point with band energies, 2 runs (8 atoms, 250 k-points): 17 s (bands at 35 k-points) and 24 s (bands at 69 k-points) on 4 vCPUs (AMD EPYC).", "r²SCAN single point with band energies, 5 runs (8 atoms, 250 k-points): from 17 s (bands at 425 k-points) to 35 s (bands at 320 k-points) on 16 vCPUs, summing to 2.2 min.", "BoltzTraP2, band interpolation and Boltzmann transport, 4 runs (8 atoms, 4 bands): from 5 s (195 irreducible k-points) to 10 s (69 irreducible k-points) on 4 vCPUs (Intel Xeon), summing to 31 s.", "Together these used 41 vCPU-minutes."]}}